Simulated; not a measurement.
{"formula": "HfTa2Mo", "space_group": "Immm", "property": "plasma frequency and Fermi velocity", "method": {"name": "r²SCAN", "program": "The DFT code and BoltzTraP2 26.3.1", "known_error": "In our tests on 28 metals, its plasma frequencies missed the measured ones by 13% in the median and were mostly too high, most of all in the magnets Fe and FeSn, at 1.7 and 2.6 times the measured."}, "notes": ["BoltzTraP2 interpolated the bands from 3112 irreducible k-points. The sums over the Fermi surface are at 300 K, without spin–orbit coupling. The plasma frequency is Drude's, unscreened. All electrons are taken to have one mean free path λ, which isn't calculated. Correlations that make electrons heavier are left out."], "values": {"plasma_frequency_eV": 5.67, "rms_fermi_velocity_1e5_m_per_s": 4.91, "resistivity_times_mean_free_path_1e-16_ohm_m2": 7.79, "lowest_plasma_frequency_eV": 4.78, "highest_plasma_frequency_eV": 6.8, "resistivity_times_mean_free_path_along_best_axis_1e-16_ohm_m2": 5.28, "resistivity_times_mean_free_path_along_worst_axis_1e-16_ohm_m2": 11.0}, "structure": {"cell": {"a": 3.282, "b": 4.731, "c": 9.406}, "sites": [["Hf", "2a", 0, 0, 0], ["Ta", "4j", 0.5, 0, 0.2691], ["Mo", "2c", 0.5, 0.5, 0]], "relaxed_in": "r²SCAN", "starting_structure": "a calculated one from the Alexandria database"}, "ground_state": {"method": "r²SCAN", "program": "dft", "energy_above_hull_meV_per_atom": 58, "magnetic_order": "none"}, "notes_on_the_results": {"notes": ["The plasma frequency is 6.80 eV along a, 5.24 along b and 4.78 along c, with a root mean square of 5.67. On their own k-mesh, these sums have 0.93 states per eV and atom at the Fermi level.", "The resistivity times λ is 5.28 × 10⁻¹⁶ Ω m² along a, 9.54 along b and 11.0 along c, with a harmonic mean of 7.79."]}, "run_times": {"this_property": ["r²SCAN single point with band energies, 5 runs (4 atoms, 648 k-points): from 11 s (bands at 171 k-points) to 20 s (bands at 320 k-points) on 4 vCPUs (AMD EPYC), summing to 84 s.", "r²SCAN single point with band energies, 3 runs (4 atoms, 648 k-points): from 8 s (bands at 1,173 k-points) to 11 s (bands at 1,556 k-points) on 16 vCPUs (AMD EPYC), summing to 29 s.", "BoltzTraP2, band interpolation and Boltzmann transport, 4 runs (4 atoms, 6 bands): from 9 s (171 irreducible k-points) to 88 s (3,112 irreducible k-points) on 4 vCPUs (AMD EPYC), summing to 2.1 min.", "Together these used 22 vCPU-minutes."]}}